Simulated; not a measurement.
{"formula": "Rb2KIrBr6", "space_group": "Fm-3m", "property": "refractive index and optical absorption", "method": {"name": "r²SCAN+rVV10 by independent particles, moved to HSE06's gap, without excitons, local fields, phonons or spin–orbit coupling", "program": "dft", "known_error": "In our tests on 54 crystals with direct gaps over 1.2 eV, it missed the refractive index measured below the gap by 3% on average, while Abbe numbers were about a quarter too high, and absorption near the edge was often only half the measured."}, "notes": ["If p, d or f levels of Ir form a band edge, spin–orbit coupling mixes them, which can brighten a weak or forbidden transition, though not one that parity forbids.", "If this gap lies between the filled and the empty d levels of Ir, excitations within that shell can absorb light far below it.", "The onsets share the error of HSE06's gap. In our tests on nine compounds of Pd, Pt or Ir without moments, none an oxide, fluoride or chloride, HSE06 missed the measured gap by 0.3 eV on average, either way.", "The remaining notes are on the crystal's structure and ground state.", "In our tests on compounds of Rh, Ir, Pd, Pt or Au with oxygen or a halogen, the gap in r²SCAN+rVV10 was typically 30 to 50% narrower than HSE06's, which may itself be too wide.", "With spin–orbit coupling a gap in r²SCAN+rVV10 is usually too narrow, so it needn't be nearer the real one than the gap without."], "caution": "Some of these results are doubtful; see the notes after them.", "structure": {"cell": {"a": 10.989}, "sites": [["Rb", "8c", 0.25, 0.25, 0.25], ["K", "4a", 0, 0, 0], ["Ir", "4b", 0.5, 0.5, 0.5], ["Br", "24e", 0.274, 0, 0]], "relaxed_in": "r²SCAN+rVV10", "starting_structure": "a calculated one from the Open Quantum Materials Database"}, "values": {"refractive_index_at_long_wavelengths": 1.84, "electronic_permittivity": 3.37, "refractive_index_at_589_nm": 1.88, "abbe_number": 24, "onset_of_direct_absorption_at_1_per_μm_eV": 3.52, "onset_above_band_gap_eV": 0.46, "onset_of_direct_absorption_at_10_per_μm_eV": 4.69, "direct_absorption_at_589_nm_per_μm": 0, "efficiency_of_an_ideal_solar_cell_0.5_μm_thick_by_direct_absorption_percent": 1.2}, "ground_state": {"method": "r²SCAN+rVV10", "program": "dft", "energy_above_hull_meV_per_atom": 47, "magnetic_order": "none"}, "notes_on_the_results": {"notes": ["Every transition is moved up by 1.05 eV, which makes the least direct gap 3.06 eV, as in HSE06. That is also its band gap.", "The transition across r²SCAN+rVV10's least direct gap, at X, is forbidden or nearly so: its Kane energy 2|p|²/m is under 0.01 eV. The first transition at that point whose mean Kane energy is 1 eV or more lies 1.50 eV higher.", "Direct absorption that is under 1 per μm, but can still matter in a thick piece, begins at the least direct gap of 3.06 eV.", "Up to 10 eV, the mean ε₂, smoothed by 0.1 eV, has peaks of 0.16 at 3.8 eV, 5.4 at 5.1 eV, 7.5 at 6.9 eV and 4.7 at 8.9 eV.", "Sunlight (AM1.5G) offers 1.5 mA/cm² above the band gap of 3.06 eV, of which a film 500 nm thick on a mirror, with no reflection at its front, absorbs 0.5. With only the radiative loss of a perfect absorber with that gap, a film's efficiency would be 1.2%.", "Spin–orbit coupling, which is left out, narrows the least direct gap by 0.22 eV, and may move the onsets by as much."]}, "run_times": {"this_property": ["HSE06 single point with band energies (10 atoms, 3×3×3 k-mesh, bands at 3 k-points): 12 s on 16 vCPUs (Intel Xeon).", "r²SCAN+rVV10 single point with independent-particle optics (10 atoms, 4×4×4 k-mesh, 106 bands, k·p interpolation between the k-points): 38 s on 4 vCPUs (Intel Xeon).", "r²SCAN+rVV10 single point with independent-particle optics (10 atoms, 4×4×4 k-mesh, 1 k-point for the optics, 26 empty bands): 24 s on 4 vCPUs (Intel Xeon).", "Together these used 7.3 vCPU-minutes."]}}